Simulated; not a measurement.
{"formula": "Zr3Rh2Ir", "space_group": "Cmmm", "property": "relaxed structure and formation energy", "method": {"name": "r²SCAN", "program": "dft", "known_error": "On alloys and other crystals with few anions or none in our tests, it missed measured formation enthalpies by 0.05 eV per atom and volumes by 1.5% on average. Its competing phases and elements may have used any of our builds. Put on one zero, their energies agreed within 0.13 meV per atom in nine of ten, but about one magnetic run in fifty ended in another state."}, "notes": ["A learned potential took the relaxation's first steps, and DFT finished it. No distortion of lower symmetry was looked for, except any that an order of spins or orbitals brings, so the crystal may be unstable against one.", "The values with spin–orbit coupling rest on a further run, with no atom moved. All the others leave it out.", "The hull is built from a list of measured and predicted phases of these elements, in the same method. Most of those were relaxed by a learned potential and then loosely by DFT, which in a few left the potential's cell as it was.", "In our tests the cohesive energies of 22 transition metals missed by 0.4 eV per atom on average, and a compound carries its elements' errors in proportion.", "The states at the Fermi level are averaged over about 0.1 eV.", "A label such as Zr1 counts that element's sites, in the structure's order.", "The formation energy is relative to ω-Zr (lower in r²SCAN than its usual form), fcc Rh and fcc Ir.", "Our list of phases has no other structure of this formula, so none was compared."], "structure": {"cell": {"a": 4.613, "b": 13.868, "c": 3.325}, "sites": [["Zr", "2a", 0, 0, 0], ["Zr", "4i", 0, 0.3344, 0], ["Rh", "4j", 0, 0.1696, 0.5], ["Ir", "2c", 0.5, 0, 0.5]], "relaxed_in": "r²SCAN", "before_relaxation": {"source": "a calculated one from the Alexandria database", "space_group": "Cmmm", "cell": {"a": 4.557, "b": 13.651, "c": 3.476}, "sites": [["Zr", "2a", 0, 0, 0], ["Zr", "4i", 0, 0.3342, 0], ["Rh", "4j", 0, 0.1676, 0.5], ["Ir", "2c", 0.5, 0, 0.5]]}}, "values": {"formation_energy_eV_per_atom": -0.826, "energy_above_hull_meV_per_atom": 95, "cohesive_energy_eV_per_atom": 6.67, "band_gap_eV": 0.0, "states_at_fermi_level_per_eV_per_atom": 0.89, "unenhanced_sommerfeld_coefficient_mJ_per_K2_per_mol_of_atoms": 2.1, "density_g_per_cm3": 10.49, "volume_Å3_per_atom": 17.73, "magnetic_order": "none", "formation_energy_with_spin_orbit_eV_per_atom": -0.822, "band_gap_with_spin_orbit_eV": 0.0, "states_at_fermi_level_with_spin_orbit_per_eV_per_atom": 0.91, "dimensions_of_bonding": 3, "is_polar": false, "nearest_neighbours_Å": {"Zr–Rh": 2.83, "Zr–Ir": 2.84}, "neighbours": {"Zr1": "4 Ir at 2.84 Å, 4 Rh at 2.88 Å and 6 Zr (4 at 3.25 and 2 at 3.33 Å)", "Zr2": "6 Rh (2 at 2.83 and 4 at 2.84 Å), 2 Ir at 2.84 Å and 6 Zr (2 at 3.25, 2 at 3.29 and 2 at 3.33 Å)", "Rh": "8 Zr (2 at 2.83, 4 at 2.84 and 2 at 2.88 Å), 4 Rh (2 at 3.21 and 2 at 3.33 Å) and 2 Ir at 3.29 Å", "Ir": "8 Zr at 2.84 Å, 4 Rh at 3.29 Å and 2 Ir at 3.33 Å"}, "lowest_mixture_of_other_formulas": [{"formula": "Zr2RhIr", "space_group": "Cmcm", "share_of_atoms": 0.667, "formation_energy_eV_per_atom": -0.946, "structure_is_from": "OQMD"}, {"formula": "ZrRh", "space_group": "Pnma", "share_of_atoms": 0.333, "formation_energy_eV_per_atom": -0.871, "structure_is_from": "the Materials Project"}], "energy_above_that_mixture_meV_per_atom": 95}, "notes_on_the_results": {"notes": ["No lower state came from starting with parallel or opposed spins."]}, "run_times": {"relaxation_and_ground_state": ["The learned potential PET-MAD, first guess at the structure, which DFT may not use (6 atoms): 14 s on 4 vCPUs (AMD EPYC).", "r²SCAN single point, 10 runs: from 9 s (6 atoms, 80 k-points, spin-polarised) to 27 s (12 atoms, 144 k-points, spin-polarised, light settings) on 4 vCPUs (AMD EPYC), summing to 2.6 min.", "r²SCAN single point (12 atoms, 144 k-points, spin-polarised, light settings): 12 s on 16 vCPUs (AMD EPYC).", "r²SCAN relaxation (6 atoms, 336 k-points, 8 steps): 14 s on 4 vCPUs (AMD EPYC).", "r²SCAN relaxation (6 atoms, 864 k-points, 6 steps): 15 s on 16 vCPUs (AMD EPYC).", "r²SCAN single point with band energies (6 atoms, 384 k-points, bands at 318 k-points): 6 s on 16 vCPUs (AMD EPYC).", "r²SCAN single point with density of states (6 atoms, 243 k-points, 1,944-point k-mesh for the density of states): 13 s on 4 vCPUs (AMD EPYC).", "r²SCAN+SOC single point with density of states (6 atoms, 243 k-points, 1,944-point k-mesh for the density of states): 19 s on 16 vCPUs (AMD EPYC).", "Together these used 27 vCPU-minutes."]}}